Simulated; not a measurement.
{"formula": "LaAuBi", "space_group": "C2/m", "property": "relaxed structure and formation energy", "method": {"name": "r²SCAN+rVV10", "program": "our DFT code"}, "notes": ["A learned potential took the relaxation's first steps, and DFT finished it. No distortion of lower symmetry was looked for, except any that an order of spins or orbitals brings, so the crystal may be unstable against one.", "The hull is built from a list of measured and predicted phases of these elements, in the same method. Most of those were relaxed by a learned potential and then loosely by DFT, which in a few left the potential's cell as it was.", "In our tests the cohesive energies of 22 transition metals missed by 0.4 eV per atom on average, and a compound carries its elements' errors in proportion.", "Without spin–orbit coupling, which lowers free atoms of Tl, Pb, Bi and Po, the cohesive energy is too high.", "The states at the Fermi level are averaged over about 0.1 eV.", "The formation energy is relative to double hcp La, fcc Au and rhombohedral Bi."], "structure": {"cell": {"a": 12.055, "b": 4.541, "c": 7.638, "beta": 127.62}, "sites": [["La", "4i", 0.0449, 0, 0.2873], ["Au", "4i", 0.362, 0, 0.9152], ["Bi", "4i", 0.3206, 0, 0.2846]], "relaxed_in": "r²SCAN+rVV10", "before_relaxation": {"source": "a calculated one from the Alexandria database", "space_group": "C2/m", "cell": {"a": 12.166, "b": 4.608, "c": 7.695, "beta": 127.84}, "sites": [["La", "4i", 0.0459, 0, 0.2867], ["Au", "4i", 0.3607, 0, 0.9124], ["Bi", "4i", 0.3232, 0, 0.2862]]}}, "values": {"formation_energy_eV_per_atom": -0.874, "energy_above_hull_meV_per_atom": 109, "cohesive_energy_eV_per_atom": 4.4, "band_gap_eV": 0.0, "states_at_fermi_level_per_eV_per_atom": 0.33, "unenhanced_sommerfeld_coefficient_mJ_per_K2_per_mol_of_atoms": 0.78, "density_g_per_cm3": 10.93, "volume_Å3_per_atom": 27.6, "magnetic_order": "none", "formation_energy_with_spin_orbit_eV_per_atom": -0.859, "band_gap_with_spin_orbit_eV": 0.0, "states_at_fermi_level_with_spin_orbit_per_eV_per_atom": 0.38, "dimensions_of_bonding": 3, "is_polar": false, "nearest_neighbours_Å": {"Au–Au": 2.74, "Au–Bi": 2.87, "La–Au": 3.23}, "neighbours": {"La": "5 Au (2 at 3.23, 2 at 3.30 and 1 at 3.90 Å), 6 Bi at 3.34 to 3.87 Å and 2 La at 3.82 and 4.00 Å", "Au": "1 Au at 2.74 Å, 3 Bi (2 at 2.87 and 1 at 3.15 Å) and 5 La (2 at 3.23, 2 at 3.30 and 1 at 3.90 Å)", "Bi": "3 Au (2 at 2.87 and 1 at 3.15 Å), 5 La (1 at 3.34, 2 at 3.46 and 2 at 3.52 Å) and 1 Bi at 3.49 Å [1 more La at 3.87 Å]"}, "lowest_mixture_of_other_formulas": [{"formula": "La3Au3Bi4", "space_group": "I-43d", "share_of_atoms": 0.556, "formation_energy_eV_per_atom": -0.946, "structure_is_from": "the Materials Project"}, {"formula": "LaAu3", "space_group": "Cmcm", "share_of_atoms": 0.222, "formation_energy_eV_per_atom": -0.751, "structure_is_from": "our own calculations"}, {"formula": "LaBi", "space_group": "Fm-3m", "share_of_atoms": 0.222, "formation_energy_eV_per_atom": -1.305, "structure_is_from": "the Materials Project"}], "energy_above_that_mixture_meV_per_atom": 109}, "notes_on_the_results": {"notes": ["The values with spin–orbit coupling rest on a further run, with no atom moved. All the others leave it out. In our tests on six compounds, our DFT code and VASP differed by 0.01 eV per atom on average in the coupling's effect on the formation energy. The coupling's change in the states at the Fermi level is only rough, above all near a band's edge, since its tetrahedra aren't corrected for the bands' curvature. The states vary steeply with energy near the Fermi level, so their average can be far from the density at that level itself.", "Another structure of this formula, one built by analogy with a form of LaAuSb, in space group P6_3/mmc, lies 78 meV per atom below the crystal. That structure has a formation energy of −0.952 eV per atom and 28.1 Å³ per atom, and is listed with 12 atoms in its primitive cell. On its own mesh of k-points, that structure's gap is zero in r²SCAN+rVV10.", "No lower state came from starting with parallel spins."], "on_the_method": {"known_error": "On compounds with a large volume per atom in our tests, it missed measured formation enthalpies by 0.06 eV per atom and volumes by 1.7% on average. Its competing phases and elements may have used any of our builds. Put on one zero, their energies agreed within 0.13 meV per atom in nine of ten, but about one magnetic run in fifty ended in another state."}}, "run_times": {"relaxation_and_ground_state": ["The learned potential PET-MAD, first guess at the structure, which DFT may not use (6 atoms): 17 s on 4 vCPUs (AMD EPYC).", "Our DFT code, r²SCAN+rVV10 single point, 2 runs (6 atoms): 9 s (240 k-points, light settings) and 18 s (60 k-points, spin-polarised) on 4 vCPUs (Intel Xeon).", "Our DFT code, r²SCAN+rVV10 single point, 3 runs (6 atoms): from 9 s (240 k-points, spin-polarised, light settings) to 12 s (576 k-points) on 16 vCPUs (Intel Xeon), summing to 33 s.", "Our DFT code, r²SCAN+rVV10 relaxation (6 atoms, 240 k-points, 7 steps): 20 s on 16 vCPUs (Intel Xeon).", "Our DFT code, r²SCAN+rVV10 single point with band energies (6 atoms, 288 k-points, bands at 362 k-points): 17 s on 16 vCPUs (Intel Xeon).", "Our DFT code, r²SCAN+rVV10 single point with density of states (6 atoms, 135 k-points, 1,080-point k-mesh for the density of states): 16 s on 16 vCPUs (Intel Xeon).", "Our DFT code, r²SCAN+rVV10+SOC single point with density of states (6 atoms, 135 k-points, 1,080-point k-mesh for the density of states): 35 s on 16 vCPUs (Intel Xeon).", "Together these used 35 vCPU-minutes."]}}